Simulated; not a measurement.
{"formula": "TaN", "space_group": "P-62m", "property": "dilute substitutional solute", "of": {"solute": "O", "on_the_site_of": "N"}, "method": {"name": "r²SCAN supercell, relaxed in a fixed cell and corrected for its strain", "program": "dft", "known_error": "In pure non-magnetic metals, plain r²SCAN missed 22 measured heats of solution by 0.13 eV on average and up to 0.5, 32 changes of volume by 0.6 Å³ and up to 3.8, with transition metals' the worst, and 18 bindings with a vacancy by 0.07 eV and up to 0.2, and all three heats at saturation were 0.3 to 0.7 eV too high; no compound was checked."}, "notes": ["One atom of O took the place of one of N in a supercell of 72 atoms that repeats every 10.2 Å, and the atoms were relaxed in the fixed cell.", "No site between the atoms was calculated. Each relaxation kept its starting symmetry, so a lower form with less would have been missed. Zero-point motion and the entropy of vibrations are left out.", "The values leave out spin–orbit coupling."], "values": {"replaces": "N", "heat_of_solution_from_its_element_eV": -2.97, "chemical_potential_of_the_replaced_atom_for_that_heat_from_its_element_eV": -2.33, "heat_of_solution_at_saturation_eV": 1.21, "change_of_volume_Å3_per_solute_atom": 0.7}, "structure": {"cell": {"a": 5.201, "c": 2.908}, "sites": [["Ta", "1a", 0, 0, 0], ["Ta", "2d", "1/3", "2/3", 0.5], ["N", "3f", 0.3923, 0, 0]], "relaxed_in": "r²SCAN", "starting_structure": "a measured one from the Crystallography Open Database"}, "ground_state": {"method": "r²SCAN", "program": "dft", "energy_above_hull_meV_per_atom": 0, "magnetic_order": "none"}, "notes_on_the_results": {"notes": ["Its heat of solution on N is −2.97 eV, counted from O₂ molecules, so dissolving it gives off heat. That is for the growth of the host that favours the solute most, with a chemical potential, counted from the element at 0 K, of −2.33 eV for N, in equilibrium with solid Ta₂N from the Materials Project. At saturation the heat on N is 1.21 eV, with chemical potentials, counted from the elements at 0 K, of −4.17 eV for O and −2.33 eV for N, in equilibrium with solid Ta₂N from the Materials Project and solid Ta₂O₅ (structure by analogy). The higher that is, the less dissolves there. The other elements' sites weren't calculated, and may be cheaper.", "Relaxing moves the nearest atoms: 5 Ta by 0.04 Å outwards on average. By the cell's stress and the host's bulk modulus, each atom of O would swell the crystal by 0.7 Å³, or 6% of a mean atom's volume. No moment was put on the solute."]}, "run_times": {"this_property": ["Choice of a supercell: 3 s on 16 vCPUs (Intel Xeon).", "r²SCAN single point, 3 runs (6 atoms, 2,592 k-points): 24 to 29 s each on 4 vCPUs (AMD EPYC), summing to 80 s.", "r²SCAN single point, 2 runs (72 atoms): 83 s (3×3×3 k-mesh, spin-polarised) and 3.4 min (6×6×6 k-mesh) on 16 vCPUs (AMD EPYC).", "r²SCAN relaxation in a fixed cell, 2 runs (72 atoms, 3×3×3 k-mesh): 56 s (5 steps) and 57 s (4 steps) on 16 vCPUs (AMD EPYC).", "Together these used 1.9 vCPU-hours.", "Its runs, timed or not, include those on the perfect crystal, but not any shared ones behind its elements' energies and its competing phases."]}}